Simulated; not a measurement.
{"formula": "Sc2RhSi3", "space_group": "Cm", "property": "orbital make-up of the electronic states", "method": {"name": "r²SCAN, with Löwdin's projections of the states", "program": "our DFT code", "known_error": "In our tests on 61 crystals, our DFT code and VASP agreed within 0.05 eV on a centre and 1 point on a share nine times in ten, but another choice of orbitals often changes a share by 10 to 60% of itself, and typically moves a centre by 0.1 eV, or by 0.3 for an early metal's d and 0.7 for a metal's p."}, "notes": ["Our DFT code projects the states on free atoms' orbitals, made orthogonal by Löwdin's method, and our own script averages over energy, so counts and shares are approximate.", "A shell's centre is the mean energy of the middle 80% of its filled states, over all its element's atoms, and its marks are the means around their 10% and 90% points. Its count includes its share of the bonds, so a formally empty shell has one too.", "Energies are from the Fermi level, and states are counted down to −12 eV, or −17 for Sc 3d and Si 3p. A shell may have gaps between its marks, so its centre is a mean and needn't be a level. Weight in a distant band can pull a mark far out, and the centre too.", "Densities of states are of both spins, and are converged to about 5%, except beside narrow peaks and in dips. Those at the Fermi level are averaged over about 0.1 eV, so beside a steep edge they take in its tail.", "The rest of the states lies in shells that aren't named, such as most elements' outer s, or in no orbital, as between the atoms. Most metals' empty p shells aren't projected on, so their neighbours' counts and shares take in part of that weight.", "The d shell of Sc is wide enough to take in part of the neighbours' states, so its weight in the filled states and at the Fermi level can be too high."], "caution": "The crystal's structure or ground state is in some doubt; see the notes after the results.", "structure": {"cell": {"a": 9.611, "b": 4.107, "c": 6.472, "beta": 130.96}, "sites": [["Sc", "2a", 0, 0, 0], ["Sc", "2a", 0.1059, 0, 0.6018], ["Rh", "2a", 0.3812, 0, 0.5634], ["Si", "2a", 0.3849, 0, 0.189], ["Si", "2a", 0.6923, 0, 0.9664], ["Si", "2a", 0.7168, 0, 0.4005]], "relaxed_in": "r²SCAN", "starting_structure": "a calculated one from the Alexandria database"}, "values": {"filled_shells": {"Sc 3d": {"electrons_per_atom": 2.0, "centre_eV": -2.23, "lower_mark_eV": -6.8, "upper_mark_eV": -0.2}, "Rh 4d": {"electrons_per_atom": 8.4, "centre_eV": -3.32, "lower_mark_eV": -5.2, "upper_mark_eV": -1.4}, "Si 3p": {"electrons_per_atom": 2.9, "centre_eV": -3.96, "lower_mark_eV": -8.0, "upper_mark_eV": -1.0}}, "states_at_the_fermi_level_per_eV_per_atom": 0.57, "mean_states_per_eV_per_atom_in_ranges_from_the_fermi_level": {"−1.5 to 0 eV": 0.52, "−0.3 to 0 eV": 0.58, "0 to 0.3 eV": 0.45, "0 to 1.5 eV": 0.47}, "shares_at_the_fermi_level_percent": {"Sc 3d": 51, "Si 3p": 24, "Rh 4d": 13, "the rest": 12}, "states_at_the_fermi_level_per_eV_per_atom_of_its_element": {"Sc 3d": 0.87, "Rh 4d": 0.44, "Si 3p": 0.28}}, "ground_state": {"method": "r²SCAN", "program": "our DFT code", "energy_above_hull_meV_per_atom": 95, "magnetic_order": "none"}, "notes_on_the_results": {"notes": ["Within 1.5 eV of the Fermi level the density of states, per eV and atom and averaged over about 0.1 eV, is highest (0.61) at −0.05 eV. Within 1.5 eV of the Fermi level it is lowest (0.34) at −0.50 eV.", "The remaining notes are on the crystal's structure and ground state.", "Another structure of this formula, one built by analogy in space group P6_3/mmc, lies 52 meV per atom below the crystal."]}, "run_times": {"this_property": ["Our DFT code, r²SCAN single point with density of states (6 atoms, 10×10×10 k-mesh, 18×18×18 k-mesh for the density of states): 25 s on 16 vCPUs (AMD EPYC)."]}}